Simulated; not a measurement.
{"formula": "BeO", "space_group": "P6_3mc", "property": "the optical frequencies, with the atoms that move in each", "method": {"name": "lattice dynamics at Γ, starting from the crystal as relaxed in vdW-DF2", "program": "VASP 6.6.1", "run_in": "vdW-DF2", "as_run": ["VASP calculated the vibrations at Γ from displacements in vdW-DF2, for the relaxed crystal."], "in_general": "The harmonic frequencies at the zone centre of the primitive cell are calculated in the ground state's own method and magnetic order, for a metal or an insulator. They leave out the longitudinal shift, anharmonicity and the rest of the zone, so they can't show that a crystal is stable. Against 15 or more crystals' measurements, r²SCAN's and HSE06's highest frequency was typically 2 or 3% off, more if soft. Our DFT code gives the force constants, or VASP the forces on displaced atoms, from which our own scripts take them. The scripts impose the crystal's symmetry and the acoustic sum rule, and find the modes."}, "notes": ["VASP calculated the vibrations at Γ from displacements in vdW-DF2, for the relaxed crystal."], "structure": {"cell": {"a": 2.735, "c": 4.45}, "sites": [["Be", "2b", "1/3", "2/3", 0], ["O", "2b", "1/3", "2/3", 0.3773]], "relaxed_in": "vdW-DF2", "starting_structure": "a measured one from the Crystallography Open Database"}, "values": {"lowest_optical_vibration_at_Γ_in_cm⁻¹": 338, "highest_vibration_at_Γ_without_the_longitudinal_shift_in_cm⁻¹": 872}, "notes_on_the_results": {"notes": ["Optical vibrations at Γ in cm⁻¹, each with the element that has the largest share of its kinetic energy: 338 (×2, 68% O), 647 (×2, 68% Be), 647 (64% Be), 688 (90% O), 693 (×2, 64% Be), 872 (90% Be). In a polar crystal these are the transverse frequencies.", "Each element's frequency in cm⁻¹, if one of its atoms moved in every primitive cell, all in step, with the other atoms held, as a root mean square over sites and directions: Be 613 and O 486. That leaves out the forces between an atom and its own copies, the nearest 2.7 Å away, so an atom that moved alone could be far faster. The root mean square of all the frequencies at Γ, with the three acoustic ones as zero, is 554 cm⁻¹."]}, "run_times": {"this_calculation": ["VASP, vdW-DF2 forces in one displaced cell for Γ phonons, 4 runs (4 atoms, 405 k-points): 17 to 28 s each on 16 vCPUs, summing to 88 s."]}}